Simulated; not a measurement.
{"formula": "La2Ag5Zn5", "space_group": "Pmmm", "property": "electric field gradients and quadrupole couplings", "method": {"name": "r²SCAN", "program": "dft", "known_error": "In our tests on 74 crystals, 83 quadrupole couplings of various elements lay typically 10% from the measured ones, and within 25% four times in five, though small ones can be far off."}, "notes": ["The gradients are for atoms at rest. Vzz is the tensor's principal value of largest size. A coupling is the size of eQVzz/h, for the isotope's tabulated quadrupole moment Q (Stone, IAEA, INDC(NDS)-0833, 2021). A site's number counts its element's sites in the structure's order."], "caution": "Some of these results are doubtful; see the notes after them.", "structure": {"cell": {"a": 4.509, "b": 5.407, "c": 9.605}, "sites": [["La", "1a", 0, 0, 0], ["La", "1g", 0, 0.5, 0.5], ["Ag", "1d", 0.5, 0, 0.5], ["Ag", "2q", 0, 0, 0.3234], ["Ag", "2r", 0, 0.5, 0.1677], ["Zn", "1f", 0.5, 0.5, 0], ["Zn", "4v", 0.5, 0.2508, 0.2463]], "relaxed_in": "r²SCAN", "starting_structure": "a calculated one from the Alexandria database"}, "values": {"sites": {"La1": {"Vzz_1e21_V_per_m2": 4.96, "asymmetry": 0.01, "Vzz_axis": "along a", "isotope": "139La", "quadrupole_coupling_size_MHz": 24.7, "highest_NQR_line_MHz": 5.3}, "La2": {"Vzz_1e21_V_per_m2": 5.21, "asymmetry": 0.03, "Vzz_axis": "along a", "isotope": "139La", "quadrupole_coupling_size_MHz": 25.9, "highest_NQR_line_MHz": 5.56}, "Ag1": {"Vzz_1e21_V_per_m2": 6.37, "asymmetry": 0.38}, "Ag2": {"Vzz_1e21_V_per_m2": -7.4, "asymmetry": 0.41}, "Ag3": {"Vzz_1e21_V_per_m2": -7.35, "asymmetry": 0.13}, "Zn1": {"Vzz_1e21_V_per_m2": -2.9, "asymmetry": 0.16, "isotope": "67Zn", "quadrupole_coupling_size_MHz": 8.55, "highest_NQR_line_MHz": 2.55}, "Zn2": {"Vzz_1e21_V_per_m2": -2.79, "asymmetry": 0.37, "isotope": "67Zn", "quadrupole_coupling_size_MHz": 8.22, "highest_NQR_line_MHz": 2.4}}}, "ground_state": {"method": "r²SCAN", "program": "dft", "energy_above_hull_meV_per_atom": 4, "magnetic_order": "none"}, "notes_on_the_results": {"notes": ["At Ag1, Ag2, Ag3, Zn1 and Zn2, a coarser mesh of k-points may change the gradient by up to a quarter, or by 0.04 × 10²¹ V/m² where it is small."]}, "run_times": {"this_property": ["r²SCAN single point with electric field gradients, 2 runs (12 atoms): 15 s (392 k-points) and 24 s (792 k-points) on 16 vCPUs (AMD EPYC)."]}}